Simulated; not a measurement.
{"formula": "Sc2Fe5C4", "space_group": "Fmmm", "property": "band gap", "method": {"name": "HSE06, without phonons or spin–orbit coupling", "program": "dft", "known_error": "In our tests HSE06 closed several narrow gaps, of up to 0.3 eV, and an optical one of 0.75 eV. A zero can also be false where the real crystal has a lower symmetry."}, "notes": ["The remaining notes are on the crystal's structure and ground state.", "r²SCAN puts the magnetic metals Cr, Fe and Co too low in energy beside many of their compounds, so one that has been made can seem unstable, most of all where that element is among its competing phases.", "r²SCAN can give a metal moments that are too large, or that the real one lacks, and can choose the wrong order."], "caution": "Some of these results are doubtful; see the notes after them.", "values": {"band_gap_eV": 0.0}, "structure": {"cell": {"a": 4.783, "b": 9.418, "c": 9.988}, "sites": [["Sc", "8i", 0, 0, 0.3456], ["Fe", "4a", 0, 0, 0], ["Fe", "8e", 0.25, 0.25, 0], ["Fe", "8f", 0.25, 0.25, 0.25], ["C", "16m", 0, 0.1492, 0.1391]], "relaxed_in": "r²SCAN", "starting_structure": "a calculated one from the Open Quantum Materials Database"}, "ground_state": {"method": "r²SCAN", "program": "dft", "energy_above_hull_meV_per_atom": 192, "band_gap_eV": 0.0, "magnetic_order": "ferrimagnetic", "kind_of_order_is_decided_in_this_method": false}, "notes_on_the_results": {"notes": ["Neither spin has a gap at the Fermi level in HSE06.", "HSE06's result is from a start with a U on the d or f orbitals (but none in the result), which ends 18 meV per atom below the usual start, with no atom moved.", "The moments change markedly in HSE06: one on Fe is 1.90 μB, against 0.53 μB in r²SCAN.", "In a metal a hybrid usually overstates the moments of d electrons, so the larger moment needn't be the right one.", "The remaining notes are on the crystal's structure and ground state.", "The magnetic order is undecided, since the lowest states are too close to rank with confidence."]}, "run_times": {"this_property": ["HSE06 single point with band energies, 2 runs (11 atoms, 162 k-points, bands at 11 k-points, spin-polarised): 44 to 55 s each on 16 vCPUs (AMD EPYC).", "HSE06 single point (11 atoms, 162 k-points, spin-polarised): 43 s on 16 vCPUs (AMD EPYC).", "Together these used 38 vCPU-minutes."]}}